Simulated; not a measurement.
{"formula": "CsRb2PuCl8", "space_group": "P2/m", "property": "effective masses", "method": {"name": "r²SCAN+rVV10 without spin–orbit coupling or phonons, as the bare bands' conductivity masses, averaged over each edge's carriers at 300 K", "program": "The DFT code and BoltzTraP2 26.3.1"}, "notes": ["A carrier's mass is the harmonic mean over directions.", "The distance to the next band is the least at one k-point, among the states within 0.1 eV of the edge.", "The moments are held in their order, which a real crystal may have lost at 300 K. Another order, even of nearly the same energy, can halve or double a heavy mass.", "Values are capped at 50 mₑ. A heavier mass is only rough, and the interpolation's noise can make it far too light.", "In reality an actinide's 5f bands are much changed by spin–orbit coupling and by correlation, which are left out, so the figures for any edge that is made of them are only a rough guide.", "The remaining notes are on the crystal's structure and ground state.", "A partly filled 5f shell has several states in r²SCAN, and a calculation can end in one that is up to 0.1 eV per atom above the lowest, with another gap and another ranking of the magnetic orders.", "r²SCAN puts the filled 5f levels of plutonium too high and the empty ones too low, so the real gap may be much wider than r²SCAN's, as it was by 1.5 to 2 eV in our tests of three dioxides.", "r²SCAN+rVV10 can choose the wrong magnetic order, or give one to a crystal that really has none."], "caution": "Some of these results are doubtful; see the notes after them.", "values": {"electron_mass_mₑ": 15, "electron_masses_by_direction_mₑ": {"along c": 4.9, "normal to the bc plane": "over 50", "along b": "over 50"}, "electron_density_of_states_mass_mₑ": 12, "effective_density_of_conduction_states_at_300_K_per_cm3": 1.1e+21, "distance_to_the_next_conduction_band_of_its_spin_eV": 0.5, "hole_mass_mₑ": "over 50", "hole_masses_by_direction_mₑ": {"at 2° from a": "over 50", "at 2° from the normal to the ab plane": "over 50", "along b": "over 50"}, "hole_density_of_states_mass_mₑ": 13, "effective_density_of_valence_states_at_300_K_per_cm3": 1.1e+21, "distance_to_the_next_valence_band_of_its_spin_eV": 0.17}, "structure": {"cell": {"a": 6.508, "b": 9.882, "c": 6.746, "beta": 95.08}, "sites": [["Cs", "1a", 0, 0, 0], ["Rb", "2l", 0.5, 0.2623, 0.5], ["Pu", "1b", 0, 0.5, 0], ["Cl", "2m", 0.4912, 0, 0.8052], ["Cl", "2n", 0.3569, 0.5, 0.2037], ["Cl", "4o", 0.1011, 0.3082, 0.7607]], "relaxed_in": "r²SCAN+rVV10", "starting_structure": "a calculated one from the Alexandria database"}, "ground_state": {"method": "r²SCAN+rVV10", "program": "dft", "energy_above_hull_meV_per_atom": 112, "magnetic_order": "antiferromagnetic"}, "notes_on_the_results": {"notes": ["Electrons: 4.91 mₑ along c, 4300 normal to the bc plane and 26000 along b, with a harmonic mean of 14.7. Their density-of-states mass, with all bands and valleys, is 12.2 mₑ. At the edge's own wavevector, the next band of its spin lies 0.55 eV higher. Among the states within 0.1 eV of the edge, that vertical distance falls to about 0.50 eV.", "Holes: 59 mₑ at 2° from a, 130 at 2° from the normal to the ab plane and 2000 along b, with a harmonic mean of 120. Their density-of-states mass, with all bands and valleys, is 12.8 mₑ. At the edge's own wavevector, the next band of its spin lies 0.19 eV lower. Among the states within 0.1 eV of the edge, that vertical distance falls to about 0.17 eV.", "The gap of these bands, 0.77 eV, is well under HSE06's, 2.29, so their edges may be other states than the real ones, or have other shapes.", "The magnetic cell is twice as large as the crystal's primitive cell. That folds the bands, so the next band can be the same one, brought from another wavevector.", "The remaining notes are on the crystal's structure and ground state.", "The ground state's moments on plutonium are the spins alone, without the orbital moments that spin–orbit coupling brings. The real moments on plutonium, and their order, may be quite different, or they may vanish.", "A further run with spin–orbit coupling ended with markedly other moments than the ground state's, which may or may not be the coupling's doing."], "on_the_method": {"known_error": "We have no test on magnets or on bands as narrow as its electrons' and holes', whose masses depend strongly on the functional, and whose real carriers often hop as small polarons."}}, "run_times": {"this_property": ["r²SCAN+rVV10 single point with band energies, 4 runs (24 atoms, 48 k-points, spin-polarised): from 62 s (bands at 22 k-points) to 3.7 min (bands at 320 k-points) on 16 vCPUs (AMD EPYC), summing to 9.3 min.", "BoltzTraP2, band interpolation and Boltzmann transport (24 atoms, 10 bands, 116 irreducible k-points): 3 s on 4 vCPUs (AMD EPYC).", "Together these used 2.5 vCPU-hours."]}}